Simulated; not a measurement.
{"formula": "Zr8FeIr3", "space_group": "C222", "property": "relaxed structure and formation energy", "method": {"name": "r²SCAN", "program": "dft", "known_error": "On magnetic metals in our tests, it missed measured formation enthalpies by 0.08 eV per atom and volumes by 2% on average. Its competing phases and elements may have used any of our builds. Put on one zero, their energies agreed within 0.13 meV per atom in nine of ten, but about one magnetic run in fifty ended in another state."}, "notes": ["A learned potential took the relaxation's first steps, and DFT finished it. No distortion of lower symmetry was looked for, except any that an order of spins or orbitals brings, so the crystal may be unstable against one.", "The values with spin–orbit coupling rest on a further run, with no atom moved and the spins started along c. All the others leave it out.", "The hull is built from a list of measured and predicted phases of these elements, in the same method. Most of those were relaxed by a learned potential and then loosely by DFT, which in a few left the potential's cell as it was.", "In our tests the cohesive energies of 22 transition metals missed by 0.4 eV per atom on average, and a compound carries its elements' errors in proportion.", "The states at the Fermi level are averaged over about 0.1 eV.", "A label such as Zr1 counts that element's sites, in the structure's order.", "The formation energy is relative to ω-Zr (lower in r²SCAN than its usual form), ferromagnetic bcc Fe and fcc Ir.", "Our list of phases has no other structure of this formula, so none was compared.", "r²SCAN puts the magnetic metals Cr, Fe and Co too low in energy beside many of their compounds, so one that has been made can seem unstable, most of all where that element is among its competing phases. In our tests, the formation energies of CoSb, Co₂P, Zr₂Co, HfCo₂, FeGe, FeSi and Cr₃Si lay about 0.1 to 0.2 eV per atom above measured ones, but those of Pt's alloys with Cr or Fe (CrPt₃, FePt, FePt₃ and Fe₃Pt) lay about as far below.", "r²SCAN can give a metal moments that are too large, or that the real one lacks, and can choose the wrong order."], "caution": "Some of these results are doubtful; see the notes after them.", "structure": {"cell": {"a": 5.775, "b": 9.138, "c": 9.14}, "sites": [["Zr", "4k", 0.25, 0.25, 0.0738], ["Zr", "4k", 0.25, 0.25, 0.4239], ["Zr", "8l", 0.247, 0.0745, 0.7541], ["Fe", "2a", 0, 0, 0], ["Ir", "2b", 0, 0.5, 0], ["Ir", "2c", 0.5, 0, 0.5], ["Ir", "2d", 0, 0, 0.5]], "relaxed_in": "r²SCAN", "before_relaxation": {"source": "a calculated one, made by putting other elements into a structure from the Materials Project or the Crystallography Open Database and relaxing it with the learned potential PET-OMat", "space_group": "C222", "cell": {"a": 5.715, "b": 9.179, "c": 9.179}, "sites": [["Zr", "4k", 0.25, 0.25, 0.0745], ["Zr", "4k", 0.25, 0.25, 0.4209], ["Zr", "8l", 0.2444, 0.0764, 0.7562], ["Fe", "2a", 0, 0, 0], ["Ir", "2b", 0, 0.5, 0], ["Ir", "2c", 0.5, 0, 0.5], ["Ir", "2d", 0, 0, 0.5]]}}, "values": {"formation_energy_eV_per_atom": -0.547, "energy_above_hull_meV_per_atom": 52, "cohesive_energy_eV_per_atom": 6.51, "band_gap_eV": 0.0, "states_at_fermi_level_per_eV_per_atom": 0.79, "unenhanced_sommerfeld_coefficient_mJ_per_K2_per_mol_of_atoms": 1.87, "density_g_per_cm3": 9.38, "volume_Å3_per_atom": 20.1, "magnetic_order": "antiferromagnetic", "kind_of_order_is_decided_in_this_method": true, "net_moment_μB_per_formula_unit": 0.0, "formation_energy_with_spin_orbit_eV_per_atom": -0.548, "band_gap_with_spin_orbit_eV": 0.0, "states_at_fermi_level_with_spin_orbit_per_eV_per_atom": 0.8, "dimensions_of_bonding": 3, "is_polar": false, "nearest_neighbours_Å": {"Zr–Fe": 2.75, "Zr–Ir": 2.77}, "neighbours": {"Zr1": "2 Fe at 2.79 Å, 2 Ir at 2.79 Å and 11 Zr at 3.19 to 3.67 Å", "Zr2": "4 Ir at 2.79 Å and 11 Zr at 3.20 to 3.70 Å", "Zr3": "1 Fe at 2.75 Å, 3 Ir (1 at 2.77, 1 at 2.81 and 1 at 2.83 Å) and 11 Zr at 3.16 to 3.70 Å", "Fe": "8 Zr (4 at 2.75 and 4 at 2.79 Å) and 2 Ir at 2.89 Å", "Ir1": "8 Zr (4 at 2.77 and 4 at 2.79 Å) and 2 Fe at 2.89 Å", "Ir2 and Ir3": "8 Zr at 2.79 to 2.83 Å and 2 Ir at 2.89 Å"}, "lowest_mixture_of_other_formulas": [{"formula": "Zr2Ir", "space_group": "Pnma", "share_of_atoms": 0.75, "formation_energy_eV_per_atom": -0.765, "structure_is_from": "Alexandria"}, {"formula": "ZrFe2", "space_group": "Fd-3m", "share_of_atoms": 0.125, "formation_energy_eV_per_atom": -0.199, "structure_is_from": "the Materials Project"}, {"formula": "Zr", "share_of_atoms": 0.125}], "energy_above_that_mixture_meV_per_atom": 52}, "notes_on_the_results": {"notes": ["In its magnetic order, a distortion shifts atoms by up to 0.02 Å, which is averaged out in the structure that is given."]}, "run_times": {"relaxation_and_ground_state": ["r²SCAN single point, 2 runs (12 atoms): 23 s (180 k-points, light settings) and 38 s (48 k-points, spin-polarised) on 4 vCPUs (AMD EPYC).", "r²SCAN single point, 15 runs (spin-polarised): from 22 s (12 atoms, 180 k-points, light settings) to 1.9 min (24 atoms, 192 k-points) on 16 vCPUs (AMD EPYC), summing to 15 min.", "r²SCAN relaxation, 2 runs (spin-polarised): 52 s (12 atoms, 180 k-points, 5 steps) and 3.1 min (24 atoms, 80 k-points, 6 steps) on 16 vCPUs (AMD EPYC).", "r²SCAN single point, 2 runs (12 atoms, spin-polarised, light settings): 48 s (180 k-points) and 58 s (192 k-points) on 16 vCPUs (AMD EPYC).", "r²SCAN single point with band energies (24 atoms, 192 k-points, bands at 131 k-points, spin-polarised): 3.7 min on 16 vCPUs (AMD EPYC).", "r²SCAN single point with density of states (24 atoms, 45 k-points, 360-point k-mesh for the density of states, spin-polarised): 1.7 min on 16 vCPUs (AMD EPYC).", "r²SCAN+SOC single point with density of states (24 atoms, 45 k-points, 360-point k-mesh for the density of states): 5.3 min on 16 vCPUs (AMD EPYC).", "Together these used 8.4 vCPU-hours."]}}